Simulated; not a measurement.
{"formula": "Na2CdRhF8", "space_group": "Cmmm", "property": "Bader charges", "method": {"name": "r²SCAN, with Bader's analysis of the density", "program": "our DFT code", "known_error": "In our tests on over 100 crystals, our DFT code's and VASP's mean charges of an element differed by 0.01 e in the median, and by about 0.3 e at most, in perchlorates, where our DFT code's match a calculation with all the electrons."}, "notes": ["Sites are numbered by element in the order of the structure's list, and are given only where an element's atoms differ by 0.05 e or more.", "A Bader charge is not an oxidation state: in a salt it's usually smaller, and in an alloy it also counts how the atoms share the space.", "Our own script averages the atoms' charges, and gives any maximum of the density on a bond between two like atoms of a non-metal or metalloid to those atoms.", "The remaining notes are on the crystal's structure and ground state.", "r²SCAN can choose the wrong magnetic order, or give one to a crystal that really has none."], "caution": "The crystal's structure or ground state is in some doubt; see the notes after the results.", "structure": {"cell": {"a": 6.926, "b": 7.145, "c": 6.876}, "sites": [["Na", "4k", 0, 0, 0.2475], ["Cd", "2b", 0.5, 0, 0], ["Rh", "2c", 0.5, 0, 0.5], ["F", "4g", 0.2022, 0, 0], ["F", "4h", 0.2263, 0, 0.5], ["F", "8n", 0, 0.3175, 0.2926]], "relaxed_in": "r²SCAN", "starting_structure": "a calculated one from the Alexandria database"}, "values": {"mean_charges_e": {"Na": 0.91, "Cd": 1.49, "Rh": 2.03, "F": -0.67}, "charges_of_unlike_sites_e": {"F1": -0.79, "F2": -0.61, "F3": -0.64}, "mean_basin_volumes_Å3": {"Na": 8.1, "Cd": 16.1, "Rh": 10.5, "F": 15.9}}, "ground_state": {"method": "r²SCAN", "program": "our DFT code", "energy_above_hull_meV_per_atom": 53, "magnetic_order": "antiferromagnetic", "kind_of_order_is_decided_in_this_method": false}, "notes_on_the_results": {"notes": ["The remaining notes are on the crystal's structure and ground state.", "The crystal's relaxation began in space group P2/m with 12 atoms in the primitive cell, and ended within 0.03 Å of the higher symmetry of space group Cmmm.", "The magnetic order is undecided, since the lowest states are too close to rank with confidence.", "The gap depends on the order: in r²SCAN and on the same k-points, another state, with a net moment of 1.0 μB per formula unit, has a gap that is 0.12 eV narrower.", "Without a U, the gap in r²SCAN of a compound with moments on an open d shell can be several times too narrow.", "The ground state leaves out spin–orbit coupling, which is strong on Rh, and can change or remove the moments, and with them the order and any gap."]}, "run_times": {"this_property": ["Our DFT code, r²SCAN single point with Bader charges (24 atoms, 128 k-points, spin-polarised): 34 s on 16 vCPUs (Intel Xeon)."]}}